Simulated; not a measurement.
{"material": "amorphous SiO₂/largely crystalline HfO₂ with an oxide layer of 75% Te and 25% Dy", "family": "dipole layers between amorphous silica and largely crystalline hafnia", "design": {"dopant": "Te", "codopant": "Dy", "share": 25}, "added_cations_1e14_per_cm2": {"Dy": 1.81, "Te": 5.44}, "method": "Learned potentials made this structure. NEP89 quenched the two films, and PET-MAD relaxed them, and then, with every mass set to 25 u, melted the middle of the stack at 5000 K, held it at 3200 K for 4.5 ps, cooled it to 1400 K in 9 ps and then to 100 K, and relaxed it. r²SCAN in our DFT code at 500 eV (PAW, Γ point, dipole correction) then relaxed it for up to 12 steps, towards 0.12 eV/Å. Atoms tagged 0 stayed where the potentials put them, and those tagged 2 moved as one body. The undoped stacks' and crystalline oxides' values were calculated beforehand in our DFT code, with the same PAW files. A threshold shift is the vacuum step of a blank, which is the same stack with a layer of HfO₂, less this stack's. The learned potential is poor for open 4f shells, so it melted Y in place of Dy, and only the DFT relaxation tells the two apart. There Dy is trivalent, with its 4f electrons held in the core, so their levels are left out of the gap.", "check_against_measurements": "This method missed its check: for six elements, differences between mean shifts were 0.32 V off, where 0.25 was allowed and predicting no change gives 0.44. That supports a large change's direction, and not its size. The other quantities are unchecked. Measured with Dy alone, in other stacks: about −0.25 V from a 1 nm cap, of which an unknown share reached the interface (Van Elshocht et al., Journal of Vacuum Science and Technology B 27, 209, 2009). No measured shift was compared for Te.", "limits": "There is no silicon channel, gate metal or fixed charge, and the layer was put at the interface by hand. The potentials have no explicit long-range electrostatics. PET-MAD's energies favour large dipoles more than r²SCAN's do, so it probably exaggerates differences between layers. The slab's free faces can set its gap. The melt's height is fixed by an assumed volume for each oxide, which the added thickness mostly repeats.", "note": "This is one small glass. Its step scatters from glass to glass by 0.6 to 1.2 V, depending on the layer, so only the mean of many is a prediction. A state's shares are as our DFT code divides it among the atoms, and another division would give other shares.", "caution": "Some of these results are doubtful; see the notes after them.", "zero_of_the_shifts": "The blank only adds HfO₂ to HfO₂, which should shift nothing, yet its vacuum step lies 0.26 ± 0.05 V from that of the stack with no layer, for an unknown cause. So the zero of these shifts is unsure by about that much, and those from the blank were mostly more negative than the measured ones.", "threshold_shift_of_all_cells_V": {"mean": -0.775, "standard_error": 0.076, "cells": 127, "mean_from_the_stack_with_no_layer": -0.503}, "r2SCAN": {"vacuum_step_hafnia_less_silica_eV": -0.452, "slab_gap_eV": 3.208, "highest_filled_state_shares": {"O": 0.94, "Si": 0.0, "Hf": 0.06, "Te": 0.0, "Dy": 0.0}, "lowest_empty_state_shares": {"O": 0.46, "Si": 0.01, "Hf": 0.06, "Te": 0.47, "Dy": 0.0}, "threshold_shift_V": -1.223, "largest_force_left_eV_per_angstrom": 0.092, "dopants": {"Dy": {"effective_coordination_number": 4.44, "oxygen_bond_angstrom": 2.194, "share_of_its_oxygens_on_Si": 0.2, "share_of_its_oxygens_on_Hf": 0.6}, "Te": {"effective_coordination_number": 3.17, "oxygen_bond_angstrom": 1.916, "share_of_its_oxygens_on_Si": 0.3, "share_of_its_oxygens_on_Hf": 0.6}}, "Si_O_Si_bridges": 43, "oxygens_on_one_Si": 10, "O_O_bonds": 0}, "structure_from_the_learned_potentials": {"cell_angstrom": [10.5, 10.5, 30.0], "elements": "O O O Si O O O Si Si Si O O O O Si O O O O O O O O O O Si Si O O O Si Si O Si O O Si O O O Si Si Si O Si O O Si O O O O O O O O Si O Si O O Si Si O Si O Si Si O Si O O O Hf O O Hf O O Hf O O O Hf O O Hf Hf Hf O O Hf Hf O O O Hf Hf O O O O O O O Hf O Hf Hf Hf O O O O O O O Hf O O Hf O O Hf O Hf O O O Hf Hf O Hf O O O O O O O O Hf Hf O O Te O O Te Te O O O Te O O O O Te O O O Dy Te Dy O O", "tags": "10011101101011011000001010011010111000100000101001110010001011000011011122122111111212222111221121222212211112121222111122112111111121211222212111111111111111111111111", "positions_angstrom": [[2.023, 9.766, 15.138], [8.244, 7.063, 5.236], [1.873, 1.411, 7.055], [4.796, 3.171, 12.128], [1.178, 3.479, 13.77], [2.559, 6.17, 10.176], [1.326, 9.439, 7.324], [6.805, 6.307, 10.831], [0.196, 3.067, 9.448], [7.905, 9.722, 8.531], [9.906, 9.505, 14.161], [9.821, 8.393, 6.514], [7.265, 7.802, 11.17], [4.793, 1.597, 12.493], [4.308, 3.884, 6.444], [2.932, 1.704, 14.765], [6.35, 3.458, 11.831], [9.495, 9.501, 8.861], [7.973, 9.884, 5.321], [5.726, 4.216, 5.721], [7.394, 2.097, 5.588], [3.8, 10.243, 7.549], [4.544, 10.285, 14.317], [7.485, 3.846, 7.638], [7.281, 5.812, 9.369], [7.238, 3.66, 6.025], [0.405, 1.994, 6.804], [1.811, 3.464, 9.224], [7.777, 5.486, 11.866], [1.698, 5.361, 7.791], [3.604, 6.636, 11.369], [2.68, 9.256, 8.172], [3.945, 3.631, 10.814], [2.337, 9.424, 11.355], [0.167, 2.56, 10.945], [7.784, 0.582, 7.651], [1.443, 4.853, 6.261], [3.001, 4.612, 5.75], [8.152, 6.204, 16.337], [8.394, 4.509, 5.246], [8.338, 4.94, 8.496], [3.43, 1.327, 7.445], [1.965, 6.646, 8.73], [0.536, 7.417, 8.787], [7.242, 9.39, 11.298], [4.382, 4.26, 8.048], [9.568, 4.337, 9.456], [0.031, 8.687, 7.917], [7.431, 8.528, 7.493], [2.45, 9.738, 9.756], [3.41, 8.232, 11.584], [2.57, 0.022, 12.58], [0.649, 3.451, 6.168], [0.347, 5.81, 5.457], [6.966, 9.93, 9.805], [4.195, 2.248, 6.357], [9.213, 5.822, 5.772], [9.158, 5.789, 7.399], [7.484, 4.118, 12.755], [9.852, 1.128, 5.924], [2.91, 5.067, 15.338], [5.648, 0.508, 13.347], [8.248, 0.815, 6.097], [3.086, 7.684, 8.112], [8.273, 8.459, 6.078], [10.147, 2.132, 8.2], [3.854, 5.387, 14.075], [3.459, 3.432, 9.261], [3.798, 1.894, 8.917], [2.959, 0.176, 14.2], [3.047, 5.958, 12.732], [5.173, 6.253, 11.044], [9.192, 1.004, 22.488], [5.268, 9.84, 23.189], [9.776, 5.882, 13.868], [3.994, 2.698, 24.386], [5.467, 6.161, 22.876], [5.723, 9.534, 21.111], [0.029, 4.499, 19.295], [1.59, 4.273, 20.5], [3.212, 0.672, 19.49], [5.596, 4.331, 18.613], [7.878, 2.683, 20.139], [2.888, 7.724, 24.133], [9.619, 7.674, 21.937], [1.1, 4.374, 22.693], [5.361, 2.628, 22.846], [7.822, 0.961, 24.024], [0.43, 6.37, 22.676], [0.736, 1.908, 18.04], [8.74, 3.537, 17.485], [7.491, 0.624, 20.563], [2.648, 4.377, 23.996], [3.449, 9.678, 24.581], [9.082, 3.908, 22.275], [7.268, 6.844, 21.817], [0.029, 2.572, 22.953], [1.147, 0.602, 19.445], [6.067, 8.109, 23.678], [6.916, 5.948, 24.374], [3.854, 4.281, 22.351], [6.382, 4.346, 22.469], [6.098, 0.559, 19.059], [8.782, 9.482, 23.987], [1.193, 8.319, 23.223], [9.255, 5.514, 17.845], [9.938, 7.229, 19.006], [0.227, 9.933, 16.105], [8.3, 7.67, 20.238], [8.043, 7.583, 23.548], [7.486, 8.764, 18.761], [9.19, 2.631, 24.506], [4.449, 4.001, 13.465], [1.517, 2.707, 24.558], [1.618, 6.132, 24.437], [1.172, 0.715, 23.018], [5.403, 2.694, 20.728], [6.793, 9.922, 17.378], [0.32, 5.185, 16.489], [5.207, 5.904, 20.625], [10.279, 9.811, 22.425], [3.921, 7.751, 22.475], [0.212, 1.411, 15.286], [9.609, 2.683, 19.048], [6.205, 0.018, 24.764], [4.202, 5.887, 18.939], [8.755, 3.195, 12.915], [0.775, 2.392, 20.782], [1.095, 9.607, 18.025], [4.462, 9.591, 19.631], [6.665, 4.401, 20.333], [3.422, 7.871, 19.558], [7.954, 4.274, 23.872], [1.407, 6.289, 20.802], [6.485, 0.9, 22.46], [2.139, 6.8, 17.668], [9.398, 0.72, 19.536], [6.715, 2.713, 24.354], [9.346, 6.007, 23.884], [3.871, 0.902, 22.51], [4.073, 5.989, 24.395], [1.314, 7.889, 19.311], [2.747, 1.097, 24.157], [7.914, 5.722, 19.402], [3.047, 4.189, 19.19], [4.692, 7.902, 16.002], [8.677, 9.939, 11.758], [4.832, 9.401, 17.628], [10.254, 10.476, 12.63], [1.498, 2.817, 15.47], [0.744, 9.102, 11.646], [6.403, 1.564, 16.766], [7.148, 4.757, 14.234], [7.893, 1.908, 15.684], [6.941, 1.093, 14.131], [8.604, 0.222, 16.432], [5.098, 6.644, 17.32], [6.443, 8.604, 15.802], [1.355, 6.623, 15.894], [10.446, 7.945, 16.268], [8.441, 9.51, 21.201], [6.113, 9.859, 12.318], [10.452, 4.271, 12.326], [8.113, 6.478, 14.495], [4.693, 2.381, 18.8], [4.958, 6.533, 14.489], [0.902, 9.429, 20.652]]}, "structure_after_r2SCAN": {"cell_angstrom": [10.5, 10.5, 30.0], "elements": "O O O Si O O O Si Si Si O O O O Si O O O O O O O O O O Si Si O O O Si Si O Si O O Si O O O Si Si Si O Si O O Si O O O O O O O O Si O Si O O Si Si O Si O Si Si O Si O O O Hf O O Hf O O Hf O O O Hf O O Hf Hf Hf O O Hf Hf O O O Hf Hf O O O O O O O Hf O Hf Hf Hf O O O O O O O Hf O O Hf O O Hf O Hf O O O Hf Hf O Hf O O O O O O O O Hf Hf O O Te O O Te Te O O O Te O O O O Te O O O Dy Te Dy O O", "tags": "10011101101011011000001010011010111000100000101001110010001011000011011122122111111212222111221121222212211112121222111122112111111121211222212111111111111111111111111", "positions_angstrom": [[1.881, 9.65, 15.138], [8.244, 7.063, 5.236], [1.873, 1.411, 7.055], [4.706, 2.929, 12.017], [1.123, 3.426, 13.656], [2.531, 6.103, 10.142], [1.326, 9.439, 7.324], [6.746, 6.261, 10.791], [0.212, 3.061, 9.426], [7.905, 9.722, 8.531], [9.809, 9.425, 14.038], [9.821, 8.393, 6.514], [7.361, 7.689, 11.188], [4.572, 1.344, 12.285], [4.308, 3.884, 6.444], [2.805, 1.576, 14.708], [6.276, 3.102, 11.712], [9.495, 9.501, 8.861], [7.973, 9.884, 5.321], [5.726, 4.216, 5.721], [7.394, 2.097, 5.588], [3.8, 10.243, 7.549], [4.352, 10.087, 14.202], [7.485, 3.846, 7.638], [7.262, 5.82, 9.322], [7.238, 3.66, 6.025], [0.405, 1.994, 6.804], [1.805, 3.458, 9.146], [7.561, 5.273, 11.788], [1.698, 5.361, 7.791], [3.54, 6.565, 11.359], [2.68, 9.256, 8.172], [3.904, 3.613, 10.774], [2.163, 9.334, 11.331], [0.234, 2.52, 10.898], [7.784, 0.582, 7.651], [1.443, 4.853, 6.261], [3.001, 4.612, 5.75], [7.931, 5.832, 16.194], [8.394, 4.509, 5.246], [8.338, 4.94, 8.496], [3.43, 1.327, 7.445], [1.965, 6.646, 8.73], [0.536, 7.417, 8.787], [7.157, 9.277, 11.269], [4.382, 4.26, 8.048], [9.564, 4.328, 9.458], [0.031, 8.687, 7.917], [7.431, 8.528, 7.493], [2.419, 9.701, 9.756], [3.198, 8.125, 11.636], [2.335, -0.082, 12.568], [0.649, 3.451, 6.168], [0.347, 5.81, 5.457], [6.905, 9.806, 9.765], [4.195, 2.248, 6.357], [9.213, 5.822, 5.772], [9.158, 5.789, 7.399], [7.394, 3.833, 12.589], [9.852, 1.128, 5.924], [2.857, 4.882, 15.233], [5.429, 0.282, 13.189], [8.248, 0.815, 6.097], [3.086, 7.684, 8.112], [8.273, 8.459, 6.078], [10.147, 2.132, 8.2], [3.802, 5.102, 13.97], [3.442, 3.431, 9.23], [3.798, 1.894, 8.917], [2.789, 0.037, 14.165], [3.022, 5.751, 12.649], [5.116, 6.309, 10.971], [8.911, 0.435, 22.133], [4.988, 9.272, 22.834], [9.564, 5.728, 13.746], [3.714, 2.129, 24.031], [5.187, 5.592, 22.521], [5.463, 8.958, 20.757], [-0.14, 3.876, 18.928], [1.442, 3.725, 20.175], [3.0, 0.212, 19.154], [5.412, 3.842, 18.243], [7.618, 2.112, 19.7], [2.607, 7.155, 23.777], [9.373, 7.096, 21.546], [0.819, 3.805, 22.338], [5.081, 2.059, 22.491], [7.541, 0.392, 23.669], [0.15, 5.801, 22.321], [0.316, 1.022, 17.563], [8.55, 2.975, 17.164], [7.258, 0.026, 20.252], [2.367, 3.808, 23.64], [3.168, 9.11, 24.226], [8.784, 3.317, 21.896], [7.011, 6.266, 21.459], [-0.251, 2.003, 22.598], [0.974, 0.014, 19.204], [5.786, 7.54, 23.322], [6.636, 5.38, 24.018], [3.573, 3.712, 21.995], [6.101, 3.778, 22.114], [5.841, 0.045, 18.766], [8.501, 8.913, 23.631], [0.913, 7.75, 22.868], [9.079, 4.992, 17.601], [9.729, 6.678, 18.703], [0.071, 9.836, 16.037], [8.056, 7.13, 19.896], [7.762, 7.014, 23.192], [7.354, 8.399, 18.452], [8.91, 2.062, 24.15], [4.386, 3.711, 13.38], [1.236, 2.138, 24.203], [1.337, 5.564, 24.082], [0.891, 0.146, 22.662], [5.155, 2.185, 20.362], [6.626, 9.56, 17.082], [0.069, 4.922, 16.184], [4.954, 5.335, 20.282], [9.998, 9.242, 22.069], [3.641, 7.182, 22.119], [0.061, 1.272, 14.937], [9.39, 2.067, 18.77], [5.925, -0.551, 24.408], [4.025, 5.362, 18.572], [8.735, 3.012, 12.651], [0.564, 1.839, 20.37], [0.988, 9.05, 17.823], [4.212, 9.095, 19.287], [6.43, 3.849, 20.01], [3.225, 7.346, 19.231], [7.673, 3.706, 23.516], [1.186, 5.704, 20.465], [6.204, 0.331, 22.104], [1.877, 6.438, 17.307], [9.203, 0.136, 19.373], [6.435, 2.145, 23.999], [9.066, 5.438, 23.528], [3.591, 0.333, 22.155], [3.792, 5.42, 24.04], [1.133, 7.338, 19.019], [2.466, 0.528, 23.802], [7.696, 5.185, 19.099], [2.832, 3.68, 18.8], [4.514, 7.545, 15.764], [8.48, 10.024, 11.76], [4.624, 8.992, 17.293], [10.122, 10.455, 12.557], [1.311, 2.653, 15.31], [0.555, 9.055, 11.515], [6.139, 1.262, 16.586], [7.074, 4.381, 14.105], [7.645, 1.718, 15.554], [6.691, 0.914, 13.95], [8.38, 0.026, 16.246], [4.965, 6.315, 17.088], [6.252, 8.277, 15.529], [1.026, 6.42, 15.578], [10.226, 7.774, 15.994], [8.129, 8.908, 20.957], [5.904, 9.6, 12.197], [10.371, 4.23, 12.226], [7.85, 6.173, 14.377], [4.519, 1.869, 18.388], [4.99, 6.187, 14.317], [0.701, 8.882, 20.367]]}, "notes_on_the_results": {"known_limit": "Where our DFT code holds a lanthanide's 4f shell in the core, it uses pslibrary's PAW files with an added f projector. That projector was set by agreement with VASP, so a repeat in VASP isn't wholly independent. "}, "run_times": ["melt and quench of 2 cells with the learned potential PET-MAD, 64 runs (167 atoms): 2,079 to 9,464 s each on 4 vCPUs (AMD EPYC, Intel Xeon).", "r²SCAN relaxation in our DFT code, 127 runs (167 atoms): 166 to 764 s each on 16 vCPUs (AMD EPYC, Intel Xeon).", "HSE06 single point in our DFT code, 4 runs (167 atoms): 463 to 773 s each on 16 vCPUs (AMD EPYC)."]}